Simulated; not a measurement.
{"material": "amorphous SiO₂/largely crystalline HfO₂ with an oxide layer of 75% Ti and 25% Ge", "family": "dipole layers between amorphous silica and largely crystalline hafnia", "design": {"dopant": "Ti", "codopant": "Ge", "share": 25}, "added_cations_1e14_per_cm2": {"Ge": 1.81, "Ti": 5.44}, "method": "Learned potentials made this structure. NEP89 quenched the two films, and PET-MAD relaxed them, and then, with every mass set to 25 u, melted the middle of the stack at 5000 K, held it at 3200 K for 4.5 ps, cooled it to 1400 K in 9 ps and then to 100 K, and relaxed it. r²SCAN at 500 eV (PAW, Γ point, dipole correction) then relaxed it for up to 12 steps, towards 0.12 eV/Å. Atoms tagged 0 stayed where the potentials put them, and those tagged 2 moved as one body. The undoped stacks' and crystalline oxides' values were calculated beforehand in the DFT code, with the same PAW files. A threshold shift is the vacuum step of a blank, which is the same stack with a layer of HfO₂, less this stack's.", "check_against_measurements": "This method missed its check: for six elements, differences between mean shifts were 0.32 V off, where 0.25 was allowed and predicting no change gives 0.44. That supports a large change's direction, and not its size. The other quantities are unchecked. No measured shift was compared for Ge. Measured with Ti alone, in other stacks: about +0.25 V for 1 nm of its oxide (Maeng et al., Applied Physics Letters 96, 082905, 2010).", "limits": "There is no silicon channel, gate metal or fixed charge, and the layer was put at the interface by hand. The potentials have no explicit long-range electrostatics. PET-MAD's energies favour large dipoles more than r²SCAN's do, so it probably exaggerates differences between layers. The slab's free faces can set its gap. The melt's height is fixed by an assumed volume for each oxide, which the added thickness mostly repeats.", "note": "This is one small glass. Its step scatters from glass to glass by 0.6 to 1.2 V, depending on the layer, so only the mean of many is a prediction. A state's shares are as the DFT code divides it among the atoms, and another division would give other shares.", "zero_of_the_shifts": "The blank only adds HfO₂ to HfO₂, which should shift nothing, yet its vacuum step lies 0.26 ± 0.05 V from that of the stack with no layer, for an unknown cause. So the zero of these shifts is unsure by about that much, and those from the blank were mostly more negative than the measured ones. This layer's mean shift is negative from the blank and positive from the stack with no layer, so the calculation doesn't show which way it moves a threshold.", "threshold_shift_of_all_cells_V": {"mean": -0.078, "standard_error": 0.054, "cells": 124, "mean_from_the_stack_with_no_layer": 0.187}, "r2SCAN": {"vacuum_step_hafnia_less_silica_eV": -1.468, "slab_gap_eV": 3.09, "highest_filled_state_shares": {"O": 0.94, "Si": 0.01, "Hf": 0.03, "Ti": 0.01, "Ge": 0.01}, "lowest_empty_state_shares": {"O": 0.18, "Si": 0.0, "Hf": 0.02, "Ti": 0.8, "Ge": 0.0}, "threshold_shift_V": -0.056, "largest_force_left_eV_per_angstrom": 0.053, "dopants": {"Ge": {"effective_coordination_number": 4.44, "oxygen_bond_angstrom": 1.778, "share_of_its_oxygens_on_Si": 0.25, "share_of_its_oxygens_on_Hf": 0.25}, "Ti": {"effective_coordination_number": 4.29, "oxygen_bond_angstrom": 1.851, "share_of_its_oxygens_on_Si": 0.46, "share_of_its_oxygens_on_Hf": 0.46}}, "Si_O_Si_bridges": 42, "oxygens_on_one_Si": 12, "O_O_bonds": 0}, "structure_from_the_learned_potentials": {"cell_angstrom": [10.5, 10.5, 29.0], "elements": "O Si Si O O O Si O O O O Si O Si Si O Si Si O O O Si Si O O O O O O O O O Si O O O Si Si O O O Si O O O O Si O Si O Si O O O O Si O O Si Si O O Si Si O O Si O Si O O O Hf O O Hf O O Hf O O O Hf Hf Hf O O Hf O O Hf O O Hf O O O Hf O O O O O O Hf Hf O O O O O O O O O O O Hf Hf O O O O O O Hf Hf O O Hf O O Hf Hf Hf O O O O Hf O Hf Hf Hf O O Ti O O O Ti O O O Ti O O O Ge O Ge O Ti O Ti O Ti O", "tags": "110111100111101011111011101101111001010000000011000001100111110010010000122122112221122122111222111111122111211212221221112122122211222221111221111111111111111111111111", "positions_angstrom": [[1.458, 2.496, 9.625], [1.614, 8.044, 9.434], [0.545, 3.571, 8.874], [1.778, 3.499, 12.281], [0.014, 4.587, 10.004], [8.631, 1.708, 9.914], [3.494, 3.592, 12.362], [4.433, 6.752, 5.287], [5.133, 9.379, 5.783], [9.741, 9.942, 10.743], [4.868, 5.49, 9.489], [7.339, 2.497, 10.552], [1.975, 0.17, 14.716], [8.955, 9.348, 6.923], [4.584, 9.27, 12.033], [5.259, 4.156, 5.343], [10.017, 6.034, 10.557], [2.204, 9.458, 13.667], [2.111, 5.595, 13.734], [3.82, 5.03, 11.781], [5.136, 6.167, 13.782], [8.358, 6.497, 8.177], [0.725, 9.96, 11.373], [6.578, 5.436, 16.12], [3.533, 2.317, 11.316], [4.256, 7.725, 7.724], [8.654, 6.41, 9.769], [7.561, 2.412, 12.164], [6.817, 6.023, 8.1], [8.565, 3.968, 16.812], [10.072, 5.885, 12.169], [5.717, 9.158, 13.205], [5.89, 0.151, 9.525], [9.848, 2.943, 7.899], [9.446, 10.3, 8.137], [3.33, 10.075, 12.668], [4.066, 5.213, 5.721], [1.905, 2.242, 11.153], [5.896, 3.523, 7.753], [5.955, 1.586, 5.827], [10.474, 4.151, 5.61], [6.244, 3.152, 6.207], [1.408, 8.662, 7.96], [2.59, 8.597, 5.719], [10.284, 9.016, 5.998], [8.441, 7.936, 7.497], [7.372, 4.112, 15.737], [7.351, 9.933, 9.601], [6.064, 0.06, 6.441], [7.864, 3.404, 6.02], [1.165, 8.214, 6.427], [2.559, 4.74, 5.273], [1.379, 4.453, 7.776], [4.952, 9.862, 10.565], [1.091, 1.003, 11.679], [1.242, 4.994, 6.224], [0.971, 6.608, 6.256], [2.629, 6.783, 9.406], [8.48, 2.714, 13.475], [8.82, 0.116, 9.598], [6.038, 1.653, 10.105], [7.07, 4.006, 9.98], [9.262, 3.897, 6.685], [3.867, 6.323, 8.514], [1.84, 9.36, 10.344], [5.434, 0.229, 7.941], [4.122, 8.143, 6.126], [0.373, 7.326, 10.142], [6.134, 4.733, 8.814], [9.126, 5.378, 7.327], [7.634, 10.082, 6.284], [3.843, 5.244, 7.32], [3.588, 2.337, 18.389], [5.468, 7.843, 21.91], [5.467, 0.066, 21.717], [8.985, 0.114, 19.499], [8.968, 7.842, 21.909], [7.22, 5.356, 23.672], [1.744, 6.568, 15.564], [3.847, 6.563, 16.21], [8.97, 0.066, 21.717], [0.217, 2.916, 23.722], [8.968, 4.063, 23.298], [9.011, 5.493, 19.568], [6.953, 2.63, 18.33], [3.717, 5.357, 23.672], [8.966, 2.592, 21.909], [4.007, 8.269, 17.516], [3.717, 8.165, 23.724], [7.217, 2.915, 23.727], [10.387, 8.375, 17.348], [0.204, 1.12, 20.095], [5.211, 0.851, 14.498], [8.969, 9.312, 23.3], [0.218, 8.164, 23.723], [0.219, 0.107, 23.674], [7.232, 6.647, 20.054], [1.829, 5.341, 19.399], [5.748, 9.31, 17.975], [2.654, 7.973, 14.165], [5.512, 6.858, 18.178], [8.528, 1.422, 17.802], [1.951, 8.067, 17.377], [0.217, 5.357, 23.672], [1.968, 4.062, 23.298], [7.235, 8.021, 18.395], [3.621, 6.174, 19.945], [5.401, 1.328, 18.17], [7.218, 0.105, 23.674], [3.629, 9.214, 19.39], [7.713, 3.982, 14.185], [8.97, 5.316, 21.714], [0.146, 4.984, 15.122], [1.969, 0.065, 21.717], [5.468, 5.317, 21.716], [5.468, 2.592, 21.911], [7.218, 1.383, 20.018], [5.468, 4.063, 23.299], [7.217, 6.728, 22.198], [10.3, 4.217, 18.753], [7.371, 4.217, 19.454], [0.26, 6.432, 20.12], [1.968, 2.591, 21.909], [9.015, 6.889, 18.057], [3.718, 2.916, 23.725], [3.718, 1.476, 22.2], [5.515, 5.427, 19.558], [7.218, 8.164, 23.726], [1.967, 5.316, 21.715], [1.968, 9.312, 23.299], [0.596, 2.544, 16.359], [7.33, 9.329, 19.918], [0.217, 6.727, 22.197], [5.469, 9.313, 23.3], [0.216, 1.476, 22.199], [1.967, 7.843, 21.907], [3.718, 0.106, 23.675], [0.009, 10.347, 16.417], [3.707, 1.188, 20.1], [1.836, 10.256, 19.691], [1.488, 5.385, 17.301], [7.217, 1.477, 22.2], [3.717, 6.728, 22.198], [5.45, 10.403, 19.605], [2.182, 0.718, 17.967], [8.612, 9.424, 17.681], [0.005, 4.141, 16.874], [0.096, 7.591, 15.582], [3.327, 2.211, 16.314], [0.175, 9.229, 19.282], [8.693, 0.511, 16.155], [6.345, 7.994, 15.666], [8.749, 1.619, 14.642], [7.223, 10.265, 15.607], [3.632, 6.483, 12.875], [5.044, 3.812, 18.5], [4.171, 3.336, 13.786], [4.024, 7.777, 11.703], [5.441, 6.541, 15.434], [4.192, 9.426, 15.92], [5.687, 9.603, 14.96], [2.388, 3.521, 19.334], [4.762, 2.328, 15.188], [0.824, 9.225, 12.801], [1.523, 0.983, 16.244], [6.357, 2.88, 16.179], [0.427, 4.711, 13.298], [9.92, 3.234, 12.993]]}, "structure_after_r2SCAN": {"cell_angstrom": [10.5, 10.5, 29.0], "elements": "O Si Si O O O Si O O O O Si O Si Si O Si Si O O O Si Si O O O O O O O O O Si O O O Si Si O O O Si O O O O Si O Si O Si O O O O Si O O Si Si O O Si Si O O Si O Si O O O Hf O O Hf O O Hf O O O Hf Hf Hf O O Hf O O Hf O O Hf O O O Hf O O O O O O Hf Hf O O O O O O O O O O O Hf Hf O O O O O O Hf Hf O O Hf O O Hf Hf Hf O O O O Hf O Hf Hf Hf O O Ti O O O Ti O O O Ti O O O Ge O Ge O Ti O Ti O Ti O", "tags": "110111100111101011111011101101111001010000000011000001100111110010010000122122112221122122111222111111122111211212221221112122122211222221111221111111111111111111111111", "positions_angstrom": [[1.452, 2.492, 9.618], [1.603, 8.046, 9.436], [0.545, 3.571, 8.874], [1.667, 3.5, 12.28], [0.006, 4.586, 10.007], [8.574, 1.704, 9.902], [3.376, 3.645, 12.359], [4.433, 6.752, 5.287], [5.133, 9.379, 5.783], [9.668, 9.926, 10.713], [4.867, 5.49, 9.492], [7.281, 2.494, 10.532], [1.745, 0.199, 14.697], [8.955, 9.348, 6.923], [4.443, 9.313, 12.03], [5.259, 4.156, 5.343], [9.994, 6.031, 10.547], [2.038, 9.494, 13.656], [1.944, 5.607, 13.736], [3.667, 5.079, 11.754], [4.925, 6.291, 13.781], [8.358, 6.497, 8.177], [0.643, 9.97, 11.34], [6.258, 5.429, 16.083], [3.466, 2.345, 11.352], [4.256, 7.725, 7.724], [8.643, 6.424, 9.765], [7.439, 2.411, 12.146], [6.817, 6.023, 8.1], [8.309, 4.078, 16.764], [9.97, 5.885, 12.157], [5.554, 9.21, 13.22], [5.838, 0.153, 9.53], [9.848, 2.943, 7.899], [9.446, 10.3, 8.137], [3.181, 10.11, 12.671], [4.066, 5.213, 5.721], [1.843, 2.241, 11.16], [5.896, 3.523, 7.753], [5.955, 1.586, 5.827], [10.474, 4.151, 5.61], [6.244, 3.152, 6.207], [1.408, 8.662, 7.96], [2.59, 8.597, 5.719], [10.284, 9.016, 5.998], [8.441, 7.936, 7.497], [7.123, 4.16, 15.677], [7.296, 9.932, 9.598], [6.064, 0.06, 6.441], [7.864, 3.404, 6.02], [1.165, 8.214, 6.427], [2.559, 4.74, 5.273], [1.379, 4.453, 7.776], [4.876, 9.896, 10.576], [0.997, 1.015, 11.66], [1.242, 4.994, 6.224], [0.971, 6.608, 6.256], [2.623, 6.789, 9.393], [8.319, 2.765, 13.459], [8.763, 0.115, 9.577], [5.977, 1.665, 10.079], [7.066, 4.011, 9.975], [9.262, 3.897, 6.685], [3.867, 6.323, 8.514], [1.782, 9.38, 10.335], [5.434, 0.229, 7.941], [4.122, 8.143, 6.126], [0.381, 7.307, 10.16], [6.134, 4.733, 8.814], [9.126, 5.378, 7.327], [7.634, 10.082, 6.284], [3.843, 5.244, 7.32], [3.26, 2.465, 18.332], [5.12, 7.988, 21.854], [5.119, 0.212, 21.66], [8.668, 0.226, 19.446], [8.62, 7.988, 21.852], [6.872, 5.502, 23.615], [1.473, 6.633, 15.52], [3.561, 6.594, 16.201], [8.622, 0.211, 21.661], [-0.131, 3.061, 23.665], [8.62, 4.209, 23.242], [8.685, 5.624, 19.506], [6.624, 2.729, 18.299], [3.369, 5.502, 23.615], [8.618, 2.737, 21.852], [3.689, 8.316, 17.51], [3.369, 8.31, 23.667], [6.87, 3.06, 23.671], [10.092, 8.465, 17.289], [-0.136, 1.253, 20.039], [4.885, 0.875, 14.526], [8.621, 9.458, 23.244], [-0.129, 8.31, 23.667], [-0.129, 0.253, 23.618], [6.902, 6.78, 19.996], [1.499, 5.475, 19.358], [5.395, 9.4, 17.959], [2.453, 7.994, 14.132], [5.221, 6.93, 18.113], [8.224, 1.53, 17.78], [1.642, 8.104, 17.378], [-0.131, 5.503, 23.615], [1.621, 4.208, 23.242], [6.916, 8.147, 18.322], [3.296, 6.318, 19.869], [5.067, 1.43, 18.109], [6.87, 0.251, 23.618], [3.286, 9.337, 19.36], [7.535, 4.04, 14.14], [8.622, 5.462, 21.658], [-0.08, 5.05, 15.075], [1.621, 0.211, 21.66], [5.121, 5.462, 21.659], [5.121, 2.737, 21.855], [6.87, 1.518, 19.975], [5.121, 4.209, 23.242], [6.87, 6.873, 22.142], [10.002, 4.358, 18.72], [7.052, 4.345, 19.386], [-0.078, 6.58, 20.063], [1.621, 2.737, 21.853], [8.692, 6.996, 17.987], [3.37, 3.061, 23.668], [3.37, 1.622, 22.143], [5.198, 5.532, 19.506], [6.871, 8.31, 23.669], [1.619, 5.462, 21.659], [1.62, 9.458, 23.243], [0.309, 2.629, 16.326], [7.009, 9.462, 19.853], [-0.131, 6.872, 22.141], [5.121, 9.459, 23.244], [-0.131, 1.622, 22.142], [1.62, 7.989, 21.851], [3.37, 0.252, 23.619], [-0.269, 10.432, 16.382], [3.36, 1.325, 20.045], [1.511, 10.388, 19.644], [1.202, 5.465, 17.255], [6.869, 1.623, 22.144], [3.37, 6.873, 22.141], [5.104, 10.521, 19.556], [1.876, 0.824, 17.906], [8.318, 9.531, 17.636], [-0.269, 4.236, 16.84], [-0.159, 7.686, 15.526], [3.022, 2.344, 16.261], [-0.139, 9.362, 19.222], [8.41, 0.593, 16.144], [6.095, 8.042, 15.726], [8.526, 1.677, 14.638], [6.941, 10.349, 15.59], [3.435, 6.536, 12.846], [4.74, 3.906, 18.459], [4.047, 3.435, 13.79], [3.856, 7.835, 11.685], [5.168, 6.602, 15.457], [3.904, 9.418, 15.88], [5.428, 9.64, 14.966], [2.079, 3.66, 19.277], [4.514, 2.38, 15.197], [0.684, 9.24, 12.767], [1.245, 1.071, 16.188], [6.149, 2.896, 16.126], [0.289, 4.71, 13.284], [9.784, 3.223, 12.998]]}, "run_times": ["melt and quench of 2 cells with the learned potential PET-MAD, 64 runs (168 atoms): 2,078 to 5,121 s each on 4 vCPUs (AMD EPYC, Intel Xeon).", "r²SCAN relaxation, 128 runs (168 atoms): 101 to 669 s each on 16 vCPUs (AMD EPYC, Intel Xeon).", "HSE06 single point, 4 runs (168 atoms): 376 to 597 s each on 16 vCPUs (AMD EPYC)."]}